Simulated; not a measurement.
{"series": "Ta(cyclo[CCHCHCHCH])(Cp)* → Ta(Cp)* + cyclo[CCHCHCHCH]* (Cp is cyclopentadienyl, C5H5), on the clean faces of conductors", "what_changes": "the face", "about": "These values are gathered from the members' own records, and the series may have further members that aren't given here. A pair of members is compared in the methods that have both. The methods disagree on it if two put it in opposite orders, each by more than any stated margin, and it's otherwise too close to tell if one is within that margin. Signs are counted likewise. A percentage is null where the mean size is within the margin. Agreement between methods doesn't show that they're right.", "quantities": [{"quantity": "the reaction's energy, in eV", "methods_and_checks": ["Plane-wave PAW DFT. rev-vdW-DF2 made the structures and vibrations, from starts that learned potentials proposed, and r²SCAN+rVV10, optB88-vdW and RPBE are single points on those structures. optB88-vdW is close kin to rev-vdW-DF2, so their agreement shows little, and RPBE has no dispersion, so it binds large fragments too weakly. A star marks what is adsorbed. Each fragment is alone in its cell on a clean face, where a film that grows is crowded and rough. Energies are electronic, with no zero-point energy unless they say so. Against 9 binding energies of H, O and small molecules on Ru, Rh and Ir, derived from measurements, the mean absolute error was 0.33 eV (29% of the mean size) in rev-vdW-DF2, 0.49 (43%) in r²SCAN+rVV10, 0.33 (29%) in optB88-vdW and 0.29 (25%) in RPBE. In rev-vdW-DF2, all of them were too strong. RPBE's error is mostly that of NH₃ and two alkanes, which it binds too weakly or not at all. In rev-vdW-DF2, 7 differences between them of over 0.2 eV (0.61 on average) were 25% off, and 100% had the right sign. So rev-vdW-DF2 missed our pass mark (0.2 eV and 25%, with differences under 50% off and 85% right in sign). Trends between faces are barely tested. No measured case had a halogen, a precursor or a large ligand, or was on Mo or a compound. In all 26 whole reactions that were checked against tabulated enthalpies (of metal halides, carbonyls and RuO₄), all four methods put the way from the gaseous precursor to the film too far uphill, by a mean 1.6 to 1.9 eV a molecule (47% to 57% of the mean size). Their spread doesn't show this error, and how it's shared among the steps is unknown."], "members": [{"member": "TaSi₂(10-12)", "note": "Ta(cyclo[CCHCHCHCH])(Cp)* has a ring that lies on the slab, and holds its Ta by only one carbon, so it's well on the way to splitting.", "rev-vdW-DF2": -0.44, "r²SCAN+rVV10": -0.45, "optB88-vdW": -0.44, "RPBE": -0.66}, {"member": "ε-TaN(10-11)", "note": "Ta(cyclo[CCHCHCHCH])(Cp)* has a ring that lies on the slab, and holds its Ta by only one carbon, so it's well on the way to splitting.", "rev-vdW-DF2": 0.24, "r²SCAN+rVV10": 0.24, "optB88-vdW": 0.18, "RPBE": -0.1}], "agreement": {"margin": 0.05, "all methods but RPBE": {"on_each_member's_sign": {"agree": 2, "disagree": 0}, "on_each_pair's_order": {"agree": 1, "disagree": 0}}, "all methods": {"on_each_member's_sign": {"agree": 1, "disagree": 1}, "on_each_pair's_order": {"agree": 1, "disagree": 0}}, "r²SCAN+rVV10 against rev-vdW-DF2": {"on_each_member's_sign": {"agree": 2, "disagree": 0}, "on_each_pair's_order": {"agree": 1, "disagree": 0}, "mean_difference": -0.005, "mean_absolute_difference_as_percent_of_the_mean_size": 1.5, "mean_absolute_difference_in_changes_between_members_as_percent_of_their_mean_size": 1.5}, "optB88-vdW against rev-vdW-DF2": {"on_each_member's_sign": {"agree": 2, "disagree": 0}, "on_each_pair's_order": {"agree": 1, "disagree": 0}, "mean_difference": -0.03, "mean_absolute_difference_as_percent_of_the_mean_size": 8.8, "mean_absolute_difference_in_changes_between_members_as_percent_of_their_mean_size": 8.8}, "RPBE against rev-vdW-DF2": {"on_each_member's_sign": {"agree": 1, "disagree": 1}, "on_each_pair's_order": {"agree": 1, "disagree": 0}, "mean_difference": -0.28, "mean_absolute_difference_as_percent_of_the_mean_size": 82.4, "mean_absolute_difference_in_changes_between_members_as_percent_of_their_mean_size": 17.6}}}, {"quantity": "the barrier, as the rise from the reactants to the highest of them, the top and the products, in eV", "methods_and_checks": ["Plane-wave PAW DFT. rev-vdW-DF2 made the structures and vibrations, from starts that learned potentials proposed, and r²SCAN+rVV10, optB88-vdW and RPBE are single points on those structures. optB88-vdW is close kin to rev-vdW-DF2, so their agreement shows little, and RPBE has no dispersion, so it binds large fragments too weakly. A star marks what is adsorbed. Each fragment is alone in its cell on a clean face, where a film that grows is crowded and rough. Energies are electronic, with no zero-point energy unless they say so. Against 15 barriers of small molecules on Ru, Rh, Ir and NiAl, derived from measurements (three are those of functionals that match molecular beams, one of them RPBE), the mean absolute error was 0.41 eV (46% of the mean size) in rev-vdW-DF2, 0.50 (55%) in r²SCAN+rVV10, 0.35 (39%) in optB88-vdW and 0.16 (18%) in RPBE. On average rev-vdW-DF2 put the 7 from the gas 0.56 eV (77%) too low, the 5 splittings on the surface 0.29 eV (31%) too low and the 3 recombinations 0.28 eV (22%) too high. In rev-vdW-DF2, 29 differences between them of over 0.2 eV (0.87 on average) were 58% off, and 86% had the right sign. So rev-vdW-DF2 missed our pass mark (0.2 eV and 25%, with differences under 50% off and 85% right in sign). RPBE met it. Trends between faces are barely tested. No measured case had a halogen, a precursor or a large ligand, or was on Mo or a silicide. In all 26 whole reactions that were checked against tabulated enthalpies (of metal halides, carbonyls and RuO₄), all four methods put the way from the gaseous precursor to the film too far uphill, by a mean 1.6 to 1.9 eV a molecule (47% to 57% of the mean size). Their spread doesn't show this error, and how it's shared among the steps is unknown."], "members": [{"member": "TaSi₂(10-12)", "note": "Ta(cyclo[CCHCHCHCH])(Cp)* has a ring that lies on the slab, and holds its Ta by only one carbon, so it's well on the way to splitting.", "rev-vdW-DF2": 0.86, "r²SCAN+rVV10": 1.03, "optB88-vdW": 0.81, "RPBE": 0.73}, {"member": "ε-TaN(10-11)", "note": "Ta(cyclo[CCHCHCHCH])(Cp)* has a ring that lies on the slab, and holds its Ta by only one carbon, so it's well on the way to splitting. ", "rev-vdW-DF2": 1.69, "r²SCAN+rVV10": 1.82, "optB88-vdW": 1.57, "RPBE": 1.31}], "agreement": {"margin": 0.05, "all methods but RPBE": {"on_each_member's_sign": {"agree": 2, "disagree": 0}, "on_each_pair's_order": {"agree": 1, "disagree": 0}}, "all methods": {"on_each_member's_sign": {"agree": 2, "disagree": 0}, "on_each_pair's_order": {"agree": 1, "disagree": 0}}, "r²SCAN+rVV10 against rev-vdW-DF2": {"on_each_member's_sign": {"agree": 2, "disagree": 0}, "on_each_pair's_order": {"agree": 1, "disagree": 0}, "mean_difference": 0.15, "mean_absolute_difference_as_percent_of_the_mean_size": 11.8, "mean_absolute_difference_in_changes_between_members_as_percent_of_their_mean_size": 4.8}, "optB88-vdW against rev-vdW-DF2": {"on_each_member's_sign": {"agree": 2, "disagree": 0}, "on_each_pair's_order": {"agree": 1, "disagree": 0}, "mean_difference": -0.085, "mean_absolute_difference_as_percent_of_the_mean_size": 6.7, "mean_absolute_difference_in_changes_between_members_as_percent_of_their_mean_size": 8.4}, "RPBE against rev-vdW-DF2": {"on_each_member's_sign": {"agree": 2, "disagree": 0}, "on_each_pair's_order": {"agree": 1, "disagree": 0}, "mean_difference": -0.255, "mean_absolute_difference_as_percent_of_the_mean_size": 20.0, "mean_absolute_difference_in_changes_between_members_as_percent_of_their_mean_size": 30.1}}}]}